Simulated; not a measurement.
{"molecule": "GaHMe", "what": "The cross section and rate for the ionisation of hydrido(methyl)gallium by electrons, with its polarisability, in the gas", "formula": "CH4Ga", "ligands": {"Me": "methyl"}, "about": "Each species is calculated as one molecule in vacuum, in its lowest form found. Molecules are chosen to fill series, and some have never been made.", "series": ["The ions of MHMe, in the gas", "The ions of GaMeX, in the gas", "The ions of GaHX, in the gas", "The ions of GaHₙMe, in the gas", "The ions of GaH₂₋ₙMeₙ, in the gas", "The ions of GaHMeₙ, in the gas"], "method": {"structure": "The lowest form found of the neutral, a doublet, from starts that the learned potential OrbMol-v2 proposed. It was relaxed in ωB97X-D3(BJ), in PySCF.", "cross_section": "The binary-encounter-Bethe (BEB) model of Kim and Rudd (Phys. Rev. A 50, 3954), a formula with no fitted constant, on the binding and kinetic energies of Hartree–Fock orbitals from PySCF 2.15.1. Those are in def2-TZVP. The level with the largest share (100%) of the orbital that ωB97X-D3(BJ)'s ion lacks is moved to ωB97M-V's vertical ionisation energy, as is any that lies above that, and the others keep Hartree–Fock's energies, which are often too deep. The rates depend strongly on those levels, so they're rougher than the peak. It's the total over all the ions that a collision gives, but leaves out excitation followed by autoionisation. Orbitals of like energies are listed together. Atoms beyond Ne have that basis uncontracted, and SBKJC core potentials, after Huo and Kim (Chem. Phys. Lett. 319, 576). Ionisation from those cores is left out.", "on_G₀W₀'s_levels": "The same sum, on ωB97X-D3(BJ)'s orbitals in that basis, with their binding energies from PySCF's G₀W₀ (density-fitted, by analytic continuation), and with no level moved. Each estimates a band of the photoelectron spectrum, without spin–orbit coupling, though beyond about 20 eV a real band often breaks up into satellites. Levels that DFT puts deeper than 40 eV only keep DFT's energies, and are marked so. A level's make-up is Löwdin's, in the free atoms' orbitals. Each spin has levels of its own, which only roughly stand for the ion's multiplets.", "dipole_and_polarisability": "ωB97M-V without its VV10 term, in PySCF, with all electrons in x2c-TZVPPall and diffuse functions. The polarisability is the electronic part alone, from the dipole in small static fields."}, "checks_against_measurements": ["On 13 measured peak cross sections of main-group molecules (etchants, CO2 and halides of Si, Ga, Ge and Sn), BEB on Hartree–Fock's levels is off by a mean of 1.54 Å² (20.6%), and it misses the limits that were set beforehand (20% in values, 50% in their differences, and 85% of those with the right sign). Its mean signed error is -9.8%, and its largest is 3.71 Å². Its differences between related molecules are 38% off, and 10 of the 11 that are clearly not zero have the right sign. On those 13, BEB on G₀W₀'s levels is off by 22.7%, and misses the limits too. On 7 more (alcohols, oxides of nitrogen and C2H2), which are too few to judge, the two are off by 12.5% and 20.6%, or 16.1% and 19.5% with a rough value for SiMe4.", "The rates, and the cross sections away from the peak, aren't checked.", "On 240 measured photoelectron bands up to 20 eV, of 50 small closed-shell molecules with no metal (matched in order), G₀W₀ is off by a mean of 0.24 eV (1.6%) and at most 1.0 eV, which passes the limit of 3% that was set beforehand. On 58 measured first bands of closed shells, many with heavy atoms, G₀W₀ is off by a mean of 0.15 eV (1.3%) and at most 0.5 eV, which passes the limit of 3% that was set beforehand. Radicals' aren't checked.", "On 16 measured polarisabilities (of hydrides, halides, three metallocenes and OsO4), ωB97M-V is off by a mean of 0.31 Å³ (3.6%), which passes the limit of 6% that was set beforehand, as do its trends. It had no case like this one, so this counts as unchecked."], "vertical_ionisation_energy_eV": {"ωB97M-V": 7.42, "PBE0-D3(BJ)": 7.47, "r²SCAN-D4": 7.58, "B2GP-PLYP-D3(BJ)": 7.42, "CCSD(T)": 7.42}, "Hartree–Fock_orbitals_[binding_eV,kinetic_eV,electrons]": [[7.8, 20.7, 1, "moved to the ionisation energy"], [10.5, 27.1, 1], [11.3, 27.6, 1], [14.1, 21.9, 1], [14.9, 25.4, 4], [15.5, 20.0, 1], [25.1, 37.1, 2], [31.7, 351.0, 10], [122.9, 166.8, 6], [178.9, 88.6, 2], [304.9, 435.9, 2]], "BEB_cross_section_Å²": {"8 eV": 0.101, "10 eV": 0.456, "12 eV": 0.893, "15 eV": 1.62, "20 eV": 3.26, "30 eV": 5.24, "50 eV": 6.7, "70 eV": 6.9, "100 eV": 6.59, "200 eV": 5.21, "500 eV": 3.18, "1000 eV": 2.0}, "its_peak": {"eV": 67, "Å²": 6.9}, "BEB_rate_coefficient_for_Maxwellian_electrons_m³_per_s": {"kT = 2 eV": {"value": 5.2e-16, "with_the_methods'_highest_and_lowest_ionisation_energies": [4.7e-16, 5.2e-16]}, "kT = 3 eV": {"value": 2.8e-15, "with_the_methods'_highest_and_lowest_ionisation_energies": [2.6e-15, 2.8e-15]}, "kT = 5 eV": {"value": 1.3e-14, "with_the_methods'_highest_and_lowest_ionisation_energies": [1.3e-14, 1.3e-14]}, "kT = 10 eV": {"value": 5.7e-14, "with_the_methods'_highest_and_lowest_ionisation_energies": [5.6e-14, 5.7e-14]}}, "on_G₀W₀'s_levels": {"G₀W₀_levels_[binding_eV,kinetic_eV,electrons,make-up]": [[7.5, 22.9, 1, "54% Ga 4p, 21% Ga 4s"], [10.2, 29.3, 1, "40% C 2p, 31% H 1s"], [10.8, 30.0, 1, "41% C 2p, 33% H 1s"], [13.8, 26.5, 1, "46% C 2p, 33% H 1s"], [14.1, 22.3, 1, "35% C 2p, 31% H 1s"], [14.2, 26.9, 3, "58% C 2p, 37% H 1s"], [14.6, 21.3, 1, "46% Ga 4s, 27% H 1s"], [22.2, 48.6, 2, "48% C 2s, 38% H 1s"], [26.1, 350.5, 10, "99% Ga 3d"], [105.0, 165.7, 6, "100% Ga 3p", "DFT's"], [155.8, 87.9, 2, "99% Ga 3s", "DFT's"], [279.1, 435.5, 2, "99% C 1s", "DFT's"]], "BEB_cross_section_Å²": {"8 eV": 0.0767, "10 eV": 0.403, "12 eV": 0.872, "15 eV": 1.71, "20 eV": 3.43, "30 eV": 5.56, "50 eV": 7.13, "70 eV": 7.35, "100 eV": 7.04, "200 eV": 5.62, "500 eV": 3.47, "1000 eV": 2.19}, "its_peak": {"eV": 68, "Å²": 7.35}, "BEB_rate_coefficient_for_Maxwellian_electrons_m³_per_s": {"kT = 2 eV": 4.9e-16, "kT = 3 eV": 2.8e-15, "kT = 5 eV": 1.4e-14, "kT = 10 eV": 6e-14}, "agreement": "Its first level, at 7.51 eV, is 1% above ωB97M-V's vertical ionisation energy. Its peak is 7% above that on Hartree–Fock's levels, and its rate at kT = 3 eV is within 1% of theirs."}, "in_ωB97M-V": {"dipole_moment_D": 0.68, "mean_polarisability_Å³": 7.9}, "atoms_in_ωB97X-D3(BJ)_Å": "Ga 0.000 0.000 0.000; H -0.394 1.498 0.390; C 0.921 -1.140 1.341; H 0.288 -1.218 2.231; H 1.145 -2.141 0.974; H 1.855 -0.650 1.638", "run_times": ["ωB97X-D3(BJ) relaxations of a neutral species, with its vibrations, and its single points in four functionals and with spin–orbit coupling, and its ions at that structure, its Hartree–Fock orbitals and its dipole in small fields, in PySCF (6 atoms): 114 s on 4 vCPUs (AMD EPYC).", "ωB97X-D3(BJ) single points of a neutral and its cation, with the neutral's Hartree–Fock orbitals and G0W0 levels, in PySCF (6 atoms): 32 s on 4 vCPUs (AMD EPYC)."]}